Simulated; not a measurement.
{"formula": "UB4O8", "space_group": "C2/c", "property": "electric field gradients and quadrupole couplings", "method": {"name": "r²SCAN+U (U = 1 eV on uranium)", "program": "dft", "known_error": "In our tests on 74 crystals, none a known magnet or with a U, 83 quadrupole couplings lay typically 10% from the measured ones, but small ones can be far off, and in four salts with nearly degenerate d orbitals Fe's Mössbauer splittings were mostly 1.6 to 3 times too large."}, "notes": ["The gradients are for atoms at rest. Vzz is the tensor's principal value of largest size. A coupling is the size of eQVzz/h, for the isotope's tabulated quadrupole moment Q (Stone, IAEA, INDC(NDS)-0833, 2021). A site's number counts its element's sites in the structure's order.", "Spin–orbit coupling is left out, which can move the gradients at and beside U. In our tests it moved some heavy elements' by next to nothing, and Bi's in Bi₂Se₃ by over half.", "The gradients are those of the magnetic state, whose order, uneven filling of the orbitals or slight distortion can give a site a gradient or an asymmetry that the structure's symmetry forbids. Where it makes a site's atoms differ, the largest is given. An NQR line leaves out the hyperfine field of that order, which would split it.", "The remaining notes are on the crystal's structure and ground state.", "The ground state's moments on uranium are the spins alone, without the orbital moments that spin–orbit coupling brings. The real moments on uranium, and their order, may be quite different, or they may vanish.", "In our tests on UO₂, CeO₂ and CeF₃, the gap in r²SCAN+U was about 1 to 3 eV too narrow (against the measured gaps in Chen and Kaltsoyannis, J. Phys. Chem. C 126, 11426, 2022; Lukens et al., Chemical Science, 2023; and Itoh et al., Journal of Luminescence, 2009).", "r²SCAN+U can choose the wrong magnetic order, or give one to a crystal that really has none."], "caution": "Some of these results are doubtful; see the notes after them.", "structure": {"cell": {"a": 15.898, "b": 4.222, "c": 7.264, "beta": 114.11}, "sites": [["U", "4e", 0, 0.1632, 0.25], ["B", "8f", 0.1402, 0.3129, 0.9959], ["B", "8f", 0.1951, 0.1963, 0.7047], ["O", "8f", 0.0519, 0.231, 0.9967], ["O", "8f", 0.132, 0.1953, 0.8015], ["O", "8f", 0.1547, 0.3493, 0.5109], ["O", "8f", 0.2164, 0.1455, 0.1691]], "relaxed_in": "r²SCAN+U (U = 1 eV on uranium)", "starting_structure": "a calculated one from the Materials Project"}, "values": {"sites": {"U": {"Vzz_1e21_V_per_m2": null}, "B1": {"Vzz_1e21_V_per_m2": 0.68, "asymmetry": 0.11, "Vzz_axis": "towards a neighbouring O", "isotope": "11B", "quadrupole_coupling_size_MHz": 0.664, "highest_NQR_line_MHz": 0.333}, "B2": {"Vzz_1e21_V_per_m2": -0.69, "asymmetry": 0.95, "Vzz_axis": "at 34° to its shortest bond (to O)", "isotope": "11B", "quadrupole_coupling_size_MHz": 0.676, "highest_NQR_line_MHz": 0.385}, "O1": {"Vzz_1e21_V_per_m2": 4.83, "asymmetry": 0.31, "isotope": "17O", "quadrupole_coupling_size_MHz": 2.99, "highest_NQR_line_MHz": 0.881}, "O2": {"Vzz_1e21_V_per_m2": 9.36, "asymmetry": 0.77, "isotope": "17O", "quadrupole_coupling_size_MHz": 5.79, "highest_NQR_line_MHz": 1.59}, "O3": {"Vzz_1e21_V_per_m2": -8.89, "asymmetry": 0.97, "isotope": "17O", "quadrupole_coupling_size_MHz": 5.51, "highest_NQR_line_MHz": 1.46}, "O4": {"Vzz_1e21_V_per_m2": -13.6, "asymmetry": 0.1, "isotope": "17O", "quadrupole_coupling_size_MHz": 8.4, "highest_NQR_line_MHz": 2.52}}}, "ground_state": {"method": "r²SCAN+U", "program": "dft", "energy_above_hull_meV_per_atom": 0, "magnetic_order": "ferromagnetic", "kind_of_order_is_decided_in_this_method": false}, "notes_on_the_results": {"notes": ["In 10²¹ V/m², Vzz comes out as −43.7 (asymmetry 0.63) at U. That isn't given as a value, since the f shell may be partly filled, and this calculation can't be relied on for which of its orbitals are filled.", "By Löwdin's projections, B1's p orbital along the axis of Vzz holds 0.59 electrons, and the two across it 0.60 each on average; B2's p orbital along the axis of Vzz holds 0.60 electrons, and the two across it 0.57 each on average. These counts move charge from anions to cations, so they compare only between sites with like neighbours, and to about 0.03 electron. In our tests an imbalance of under 0.2 electron followed the gradient poorly.", "Where the asymmetry is near 1, Vzz's sign and axis say little.", "The remaining notes are on the crystal's structure and ground state.", "The magnetic order is undecided, since the lowest states are too close to rank with confidence.", "The gap depends on the order: in r²SCAN+U and on the same k-points, another state, with opposed spins and no net moment, has a gap that is 0.46 eV wider.", "The electrons with a U may settle in several states, and this is the lowest that a search found in this cell."]}, "run_times": {"this_property": ["r²SCAN+U single point with electric field gradients (26 atoms, 240 k-points, spin-polarised): 41 s on 16 vCPUs (AMD EPYC).", "r²SCAN+U single point (26 atoms, 240 k-points, spin-polarised): 54 s on 16 vCPUs (AMD EPYC).", "Together these used 25 vCPU-minutes."]}}